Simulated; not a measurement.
{"formula": "AgInO2", "space_group": "R-3m", "property": "relaxed structure and ground state", "method": {"name": "r²SCAN", "program": "dft", "in_general": "The crystal is relaxed with density functional theory in a plane-wave PAW code, using r²SCAN, a meta-GGA functional, with spin. DFT starts from a learned potential's guess (PET-MAD or PET-OMat) where that lies near the starting structure, and from the starting structure too where the guess goes far. A few collinear magnetic orders are tried wherever a moment survives, and the relaxation keeps the starting symmetry unless such an order lowers it. All this is at 0 K, for perfectly ordered crystals, without zero-point energy, spin–orbit coupling, a Hubbard U or long-range dispersion forces."}, "values": {"volume_Å3_per_atom": 14.75, "density_g_per_cm3": 7.17, "formation_energy_eV_per_atom": -1.243, "cohesive_energy_eV_per_atom": 3.98, "band_gap_eV": 0.73, "least_direct_gap_eV": 1.51, "magnetic_order": "none"}, "structure": {"cell": {"a": 3.284, "c": 18.951}, "sites": [["Ag", "3a", 0, 0, 0], ["In", "3b", 0, 0, 0.5], ["O", "6c", 0, 0, 0.11]], "relaxed_in": "r²SCAN", "starting_structure": "a measured one from the Crystallography Open Database", "before_relaxation": {"space_group": "R-3m", "cell": {"a": 3.277, "c": 18.878}, "sites": [["Ag", "3a", 0, 0, 0], ["In", "3b", 0, 0, 0.5], ["O", "6c", 0, 0, 0.11]]}}, "measured": ["Measured at an unlisted temperature: a = 3.277 Å and c = 18.878 Å (Köhler and Jansen, Journal of Solid State Chemistry, 1987; COD 1509397). The relaxed volume is 0.8% larger. In the measured cell, the relaxed fractional coordinates put every atom within 0.01 Å of its measured place."], "notes_on_the_results": {"notes": ["Relaxed AgInO₂: space group R-3m, 4 atoms in the primitive cell, 14.75 Å³ per atom, 7.17 g/cm³", "Neighbours: Ag has 2 O at 2.08 Å (180° apart). In has 6 O at 2.18 Å [InO₆ octahedron, angles 82 to 98°]. O has 1 Ag at 2.08 Å and 3 In at 2.18 Å. The shortest Ag–Ag distance is 3.28 Å, In–In 3.28 Å and Ag–In 3.68 Å.", "Formation energy: −1.243 eV per atom, from fcc Ag (space group Fm-3m), tetragonal In (space group I4/mmm) and O₂ molecules.", "Magnetism: no moments. No lower state came from starting with parallel or opposed spins.", "Band gap (r²SCAN): 0.73 eV, indirect, from a point near k = (0.16, 0.42, 1) to Γ. The least direct gap is 1.51 eV, at Γ. Here k is in the reciprocal axes of the conventional cell."]}, "run_times": {"this_calculation": ["r²SCAN single point, 5 runs: from 3 s (4 atoms, 196 k-points, spin-polarised) to 10 s (8 atoms, 128 k-points, spin-polarised, light settings) on 4 vCPUs (AMD EPYC), summing to 26 s.", "r²SCAN relaxation (4 atoms, 432 k-points, 5 steps): 5 s on 4 vCPUs (AMD EPYC).", "r²SCAN single point with band energies, 2 runs (4 atoms, 400 k-points): 5 s (bands at 33 k-points) and 9 s (bands at 214 k-points) on 4 vCPUs (AMD EPYC).", "Together these used 3.0 vCPU-minutes."]}}